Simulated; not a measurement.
{"formula": "KCuHgBr4", "space_group": "P2_1/m", "property": "orbital make-up of the electronic states", "method": {"name": "r²SCAN+rVV10, with Löwdin's projections of the states", "program": "our DFT code", "known_error": "In our tests on 61 crystals, our DFT code and VASP agreed within 0.05 eV on a centre and 1 point on a share nine times in ten, but another choice of orbitals often changes a share by 10 to 60% of itself, and typically moves a centre by 0.1 eV, or by 0.3 for an early metal's d and 0.7 for a metal's p."}, "notes": ["Our DFT code projects the states on free atoms' orbitals, made orthogonal by Löwdin's method, and our own script averages over energy, so counts and shares are approximate.", "A shell's centre is the mean energy of the middle 80% of its filled states, over all its element's atoms, and its marks are the means around their 10% and 90% points. Its count includes its share of the bonds, so a formally empty shell has one too.", "Energies are from the valence-band top, and states are counted down to −12 eV, or −17 for K 3p, Hg 5d and Br 4p. A shell may have gaps between its marks, so its centre is a mean and needn't be a level. Weight in a distant band can pull a mark far out, and the centre too.", "The shares of the highest filled and the lowest empty state are means over any states that are degenerate with them. Those within 0.3 eV can differ, since a flatter band nearby can outweigh that state.", "These states are calculated without spin–orbit coupling, which would split Br 4p and Hg 5d.", "The remaining notes are on the crystal's structure and ground state.", "r²SCAN binds monovalent Cu in halides too weakly against divalent Cu and the metal, by 0.3 to 0.5 eV for each Cu atom in our tests against measurement. So it makes the real CuCl, CuBr and CuI unstable, and halides with less Cu too stable.", "r²SCAN+rVV10 puts Cu's and Ag's filled d levels too high, so such a compound's gap is typically 1 to 2 eV too narrow, and can close."], "caution": "Some of these results are doubtful; see the notes after them.", "values": {"filled_shells": {"K 3p": {"electrons_per_atom": 6.0, "centre_eV": -13.12, "lower_mark_eV": -13.2, "upper_mark_eV": -13.1}, "Cu 3d": {"electrons_per_atom": 9.7, "centre_eV": -1.27, "lower_mark_eV": -3.0, "upper_mark_eV": -0.2}, "Hg 5d": {"electrons_per_atom": 10.0, "centre_eV": -6.42, "lower_mark_eV": -7.0, "upper_mark_eV": -5.2}, "Br 4p": {"electrons_per_atom": 5.6, "centre_eV": -2.34, "lower_mark_eV": -4.3, "upper_mark_eV": -0.5}}, "shares_within_0.3_eV_of_the_valence_band_top_percent": {"Cu 3d": 51, "Br 4p": 46, "Hg 5d": 1, "the rest": 2}, "shares_within_0.3_eV_of_the_conduction_band_bottom_percent": {"Br 4p": 37, "Cu 3d": 11, "Hg 5d": 1, "the rest": 52}, "shares_of_the_highest_filled_state_percent": {"Br 4p": 52, "Cu 3d": 46, "the rest": 1}, "shares_of_the_lowest_empty_state_percent": {"Br 4p": 32, "Cu 3d": 14, "Hg 5d": 1, "the rest": 54}}, "structure": {"cell": {"a": 5.972, "b": 7.667, "c": 9.176, "beta": 109.05}, "sites": [["K", "2e", 0.2721, 0.25, 0.0678], ["Cu", "2e", 0.874, 0.25, 0.6871], ["Hg", "2e", 0.2015, 0.25, 0.564], ["Br", "2e", 0.5323, 0.25, 0.4456], ["Br", "2e", 0.6636, 0.25, 0.876], ["Br", "4f", 0.0788, -0.0247, 0.7337]], "relaxed_in": "r²SCAN+rVV10", "starting_structure": "a calculated one from the Alexandria database"}, "ground_state": {"method": "r²SCAN+rVV10", "program": "our DFT code", "energy_above_hull_meV_per_atom": 39, "magnetic_order": "none"}, "notes_on_the_results": {"notes": ["The highest energy at which K 3p holds most of the states is −13.01 eV, and the next band begins 5.80 eV above that.", "The rest of the states lies in shells that aren't named, such as most elements' outer s, or in no orbital, as between the atoms. At the conduction-band bottom it is so large that the named shells are a poor description. Most metals' empty p shells aren't projected on, so their neighbours' counts and shares take in part of that weight.", "The remaining notes are on the crystal's structure and ground state.", "The crystal's relaxation moved far from the starting structure."]}, "run_times": {"this_property": ["Our DFT code, r²SCAN+rVV10 single point with density of states (14 atoms, 60 k-points, 560-point k-mesh for the density of states): 60 s on 16 vCPUs (Intel Xeon)."]}}